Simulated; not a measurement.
{"molecule": "ZrCl3(dmae)", "what": "The cross section and rate for the ionisation of trichloro(2-dimethylaminoethoxo)zirconium by electrons, with its polarisability, in the gas", "formula": "C4H10Cl3NOZr", "ligands": {"dmae": "2-dimethylaminoethoxo"}, "about": "Each species is calculated as one molecule in vacuum, in its lowest form found. Molecules are chosen to fill series, and some have never been made.", "series": ["The ions of MCl3(dmae), in the gas", "The ions of ZrCl3X, in the gas"], "method": {"structure": "The lowest form found of the neutral, a singlet, from starts that the learned potential OrbMol-v2 proposed. It was relaxed in ωB97X-D3(BJ), in PySCF.", "cross_section": "The binary-encounter-Bethe (BEB) model of Kim and Rudd (Phys. Rev. A 50, 3954), a formula with no fitted constant, on the binding and kinetic energies of Hartree–Fock orbitals from PySCF 2.15.1. Those are in def2-TZVP. The level with the largest share (52%) of the orbital that ωB97X-D3(BJ)'s ion lacks is moved to ωB97M-V's vertical ionisation energy, as is any that lies above that, and the others keep Hartree–Fock's energies, which are often too deep. The rates depend strongly on those levels, so they're rougher than the peak. It's the total over all the ions that a collision gives, but leaves out excitation followed by autoionisation. Orbitals of like energies are listed together. Atoms beyond Ne have that basis uncontracted, and SBKJC core potentials, after Huo and Kim (Chem. Phys. Lett. 319, 576). Ionisation from those cores is left out.", "on_G₀W₀'s_levels": "The same sum, on ωB97X-D3(BJ)'s orbitals in that basis, with their binding energies from PySCF's G₀W₀ (density-fitted, by analytic continuation), and with no level moved. Each estimates a band of the photoelectron spectrum, without spin–orbit coupling, though beyond about 20 eV a real band often breaks up into satellites. Levels that DFT puts deeper than 40 eV only keep DFT's energies, and are marked so. A level's make-up is Löwdin's, in the free atoms' orbitals.", "dipole_and_polarisability": "ωB97M-V without its VV10 term, in PySCF, with all electrons in x2c-TZVPPall and diffuse functions. The polarisability is the electronic part alone, from the dipole in small static fields."}, "checks_against_measurements": ["On 1 measured peak cross section of a transition metal's compound, BEB on Hartree–Fock's levels is off by 0.30 Å² (2.0%), but that is too few to judge. BEB on G₀W₀'s levels is off by 9.7%.", "The rates, and the cross sections away from the peak, aren't checked.", "On 23 measured first photoelectron bands of transition metals' compounds (mostly closed shells), G₀W₀ is off by a mean of 0.25 eV (2.6%) and at most 0.7 eV, which passes the limit of 5% that was set beforehand. Their deeper levels aren't checked.", "On 16 measured polarisabilities (of hydrides, halides, three metallocenes and OsO4), ωB97M-V is off by a mean of 0.31 Å³ (3.6%), which passes the limit of 6% that was set beforehand, as do its trends. It had no case like this one, so this counts as unchecked."], "vertical_ionisation_energy_eV": {"ωB97M-V": 10.4, "PBE0-D3(BJ)": 9.93, "r²SCAN-D4": 9.57, "B2GP-PLYP-D3(BJ)": 10.37}, "Hartree–Fock_orbitals_[binding_eV,kinetic_eV,electrons]": [[11.7, 25.2, 2], [11.8, 28.7, 2], [12.0, 36.6, 2, "moved to the ionisation energy"], [12.2, 29.9, 2], [12.6, 33.4, 4], [12.9, 24.0, 4], [13.2, 39.3, 2], [13.6, 28.8, 4], [13.9, 24.8, 2], [14.9, 37.8, 4], [15.3, 32.4, 2], [16.0, 31.2, 2], [16.4, 39.5, 2], [16.9, 40.1, 2], [17.7, 34.9, 2], [18.3, 35.5, 2], [19.3, 29.5, 4], [22.6, 39.9, 2], [24.7, 40.9, 2], [27.0, 36.6, 2], [28.1, 40.7, 2], [28.5, 16.5, 4], [29.0, 15.7, 2], [34.8, 50.8, 2], [36.3, 64.7, 2], [43.4, 40.9, 6], [70.6, 27.8, 2], [307.3, 436.0, 8], [425.3, 601.9, 2], [559.5, 794.4, 2]], "BEB_cross_section_Å²": {"12 eV": 0.23, "15 eV": 2.47, "20 eV": 8.0, "30 eV": 16.3, "50 eV": 23.6, "70 eV": 25.4, "100 eV": 25.0, "200 eV": 20.1, "500 eV": 11.9, "1000 eV": 7.2}, "its_peak": {"eV": 78, "Å²": 25.5}, "BEB_rate_coefficient_for_Maxwellian_electrons_m³_per_s": {"kT = 2 eV": {"value": 3.4e-16, "with_the_methods'_highest_and_lowest_ionisation_energies": [3.4e-16, 4e-16]}, "kT = 3 eV": {"value": 3.5e-15, "with_the_methods'_highest_and_lowest_ionisation_energies": [3.5e-15, 3.8e-15]}, "kT = 5 eV": {"value": 2.7e-14, "with_the_methods'_highest_and_lowest_ionisation_energies": [2.7e-14, 2.9e-14]}, "kT = 10 eV": {"value": 1.6e-13, "with_the_methods'_highest_and_lowest_ionisation_energies": [1.6e-13, 1.6e-13]}}, "on_G₀W₀'s_levels": {"G₀W₀_levels_[binding_eV,kinetic_eV,electrons,make-up]": [[10.8, 33.7, 6, "66% Cl 3p"], [11.1, 37.9, 2, "55% Cl 3p, 28% O 2p"], [11.4, 35.1, 2, "53% Cl 3p"], [11.6, 31.5, 2, "72% Cl 3p"], [11.9, 24.6, 4, "80% Cl 3p"], [12.0, 31.3, 2, "57% Cl 3p"], [12.5, 28.7, 4, "64% Cl 3p"], [12.8, 25.2, 2, "83% Cl 3p"], [13.8, 37.5, 4, "46% C 2p, 26% H 1s"], [14.3, 32.9, 2, "54% C 2p, 35% H 1s"], [14.9, 32.7, 2, "53% C 2p, 32% H 1s"], [15.1, 38.1, 2, "51% C 2p"], [15.5, 40.3, 2, "41% C 2p, 26% O 2p"], [16.2, 35.2, 2, "45% C 2p, 21% H 1s"], [16.8, 36.2, 2, "49% C 2p"], [17.6, 29.6, 4, "50% C 2p, 20% H 1s"], [20.2, 41.2, 2, "30% H 1s, 24% C 2p"], [22.0, 42.3, 2, "32% C 2s, 28% H 1s"], [23.7, 17.3, 4, "86% Cl 3s"], [24.1, 15.9, 2, "86% Cl 3s"], [24.1, 39.1, 4, "43% C 2s, 22% H 1s"], [29.6, 54.5, 2, "34% N 2s, 20% C 2s"], [30.7, 62.1, 2, "43% O 2s, 20% C 2s"], [38.0, 40.6, 6, "95% Zr 4p"], [62.1, 27.9, 2, "97% Zr 4s", "DFT's"], [281.2, 435.5, 8, "99% C 1s", "DFT's"], [394.1, 601.4, 2, "100% N 1s", "DFT's"], [523.3, 793.8, 2, "100% O 1s", "DFT's"]], "BEB_cross_section_Å²": {"12 eV": 0.574, "15 eV": 4.03, "20 eV": 10.6, "30 eV": 20.1, "50 eV": 27.8, "70 eV": 29.5, "100 eV": 28.7, "200 eV": 22.7, "500 eV": 13.3, "1000 eV": 8.03}, "its_peak": {"eV": 74, "Å²": 29.5}, "BEB_rate_coefficient_for_Maxwellian_electrons_m³_per_s": {"kT = 2 eV": 5.5e-16, "kT = 3 eV": 5.2e-15, "kT = 5 eV": 3.7e-14, "kT = 10 eV": 2e-13}, "agreement": "Its first level, at 10.73 eV, is 3% above ωB97M-V's vertical ionisation energy without its spin–orbit shift. Its peak is 16% above that on Hartree–Fock's levels, and its rate at kT = 3 eV is 48% above theirs."}, "in_ωB97M-V": {"dipole_moment_D": 7.15, "mean_polarisability_Å³": 21.0}, "atoms_in_ωB97X-D3(BJ)_Å": "Zr 0.000 0.000 0.000; Cl 2.244 -0.250 -0.686; Cl 0.131 1.786 1.532; Cl -0.778 -1.692 1.481; O -1.057 0.877 -1.359; C -1.337 0.446 -2.671; C -0.533 -0.824 -2.934; N -0.583 -1.673 -1.725; C -1.956 -2.171 -1.507; C 0.330 -2.822 -1.852; H -1.054 1.230 -3.393; H -2.421 0.273 -2.779; H 0.522 -0.565 -3.110; H -0.907 -1.370 -3.820; H -1.954 -2.885 -0.677; H -2.631 -1.346 -1.243; H -2.333 -2.669 -2.419; H -0.007 -3.504 -2.653; H 0.353 -3.368 -0.898; H 1.343 -2.467 -2.078", "run_times": ["ωB97X-D3(BJ) relaxations of a neutral species, with its vibrations, and its single points in four functionals and with spin–orbit coupling, and its ions at that structure, its Hartree–Fock orbitals and its dipole in small fields, in PySCF (20 atoms): 1,537 s on 16 vCPUs (AMD EPYC).", "ωB97X-D3(BJ) single points of a neutral and its cation, with the neutral's Hartree–Fock orbitals and G0W0 levels, in PySCF (20 atoms): 437 s on 16 vCPUs (AMD EPYC)."]}